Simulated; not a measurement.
{"material": "RuB₂ on InP(001)", "family": "metallic compounds on III–V and II–VI semiconductors", "design": {"semiconductor": "InP", "face": "(001)", "contact": "RuB2"}, "name": "RuB₂ on InP(001)", "semiconductor": "InP", "semiconductor_face": "(001)", "contact": "RuB2", "contact_structure": "relaxed from COD 1510818", "contact_space_group": "Pmmn", "spin": "none, so any magnetic order is left out", "terminating_element": null, "segregated_element": null, "method": "Periodic cells of alternating semiconductor and contact, each with two interfaces and its own orientation of the contact, which takes the strain. The learned potential PET-MAD chose each cell's endings and arrangement. Our DFT code then relaxed all but the semiconductor's middle in r²SCAN (PAW, 480 eV). A barrier joins r²SCAN's Fermi level to the bulk's HSE06 band edges through the electrostatic potential in that middle, with spin–orbit coupling in the valence edge. It and the interface energy are means of the cell's two interfaces. The interface energy is against the bulk semiconductor and the strained contact, whose strain energy is the learned potential's, at the chemical potentials given, which are in the middle of any range that is left free, and against the pure element for any added atoms. That with no reservoir has each cell at the potentials that favour it least, of those that the two crystals allow. A relaxation has settled once its forces are under 0.12 eV/Å and the next step promises under 0.03 eV, or once they are under 0.35 eV/Å and two steps have gained under 0.03 eV.", "check_against_measurements": {"summary": "This method failed its comparison with measurements on such contacts. Against 47 published barriers of cleanly laid contacts on III–V crystals, nearly all pure metals and two on an antimony-covered face, it was 0.30 eV off (root mean square), and 0.19 eV too low on average. The difference between two contacts on one crystal was 0.22 eV off, which is worse than the 0.17 eV of predicting none, though the difference between two semiconductors under one metal did beat that. These compounds, the ordered alloys and interface energies are unchecked. So these values are this method's, and aren't known to be a real contact's.", "properties": {}}, "notes": ["every interface is clean and at 0 K; the search lets the outer 3 to 4 Å of each crystal mix, which for a reactive metal can take up most or all of the contact, as that may be only 11 Å thick", "the search is short and can miss the lowest arrangement, and the barriers have no image lowering or band bending", "the k-mesh is shifted to leave out the zone's centre, so states at a band's very edge aren't sampled; a negative barrier means that the Fermi level lies in the band, and its size is rough", "VASP supplied the band edges' small steps from the k-mesh to the true extrema, and the spin–orbit shift"], "caution": "Some of these results are doubtful; see the notes after them.", "electron_barrier_eV": 0.39, "hole_barrier_eV": 0.95, "hse06_band_gap_eV": 1.34, "interface_energy_J_per_m2": 1.33, "interface_energy_with_no_reservoir_J_per_m2": 1.86, "values_are": "means over the cells", "cells_without_a_result": 0, "barrier_standard_error_eV": 0.12, "barrier_standard_error_is": "from these cells' scatter", "chemical_potentials_against_the_elements_eV": {"In": -0.38, "P": -0.38, "Ru": -0.47, "B": -0.23}, "cells": [{"contact_face": "(011)", "contact_strains_percent": [2.9, -4.0], "area_angstrom2": 69.7, "formula": "B69In32P36Ru40", "electron_barrier_eV": 0.09, "hole_barrier_eV": 1.25, "interface_energy_J_per_m2": 1.19, "rough_electron_barriers_at_the_semiconductors_upper_and_lower_faces_from_the_field_in_its_middle_eV": [0.03, 0.14], "k_mesh": [4, 4, 1], "largest_force_eV_per_angstrom": 0.068, "relaxation_settled": true, "thickest_mixed_layer_angstrom": 0.0, "contact_atoms": 109, "contact_atoms_over_3.6_angstrom_from_the_semiconductors": 68, "structure_from_the_learned_potential": {"lattice_angstrom": [[8.349, 0.0, 0.0], [0.0, 8.349, 0.0], [-2.732, 3.342, 39.369]], "species": ["B", "B", "B", "B", "B", "B", "B", "B", "B", "B", "B", "B", "B", "B", "B", "Ru", "B", "Ru", "Ru", "Ru", "Ru", "Ru", "Ru", "Ru", "B", "B", "B", "P", "P", "P", "P", "In", "In", "In", "In", "P", "P", "P", "P", "In", "In", "In", "In", "P", "P", "P", "P", "In", "In", "In", "In", "P", "P", "P", "P", "In", "In", "In", "In", "P", "P", "P", "P", "In", "In", "In", "In", "P", "P", "P", "P", "In", "In", "In", "In", "P", "P", "P", "P", "In", "In", "In", "In", "P", "P", "P", "P", "In", "In", "In", "In", "P", "P", "P", "P", "B", "B", "Ru", "Ru", "Ru", "Ru", "Ru", "Ru", "Ru", "Ru", "B", "B", "B", "B", "B", "B", "B", "B", "B", "B", "B", "B", "B", "B", "B", "B", "Ru", "Ru", "Ru", "Ru", "Ru", "Ru", "Ru", "Ru", "B", "B", "B", "B", "B", "B", "B", "B", "B", "B", "B", "B", "B", "B", "B", "B", "Ru", "Ru", "Ru", "Ru", "Ru", "Ru", "Ru", "Ru", "B", "B", "B", "B", "B", "B", "B", "B", "B", "B", "B", "B", "B", "B", "B", "B", "Ru", "Ru", "Ru", "Ru", "Ru", "Ru", "Ru", "Ru"], "cartesian_positions_angstrom": [[0.029, 1.978, -16.147], [4.188, 6.158, -16.145], [6.285, 4.071, -16.122], [2.11, 8.254, -16.118], [6.908, 6.78, -15.431], [4.815, 0.558, -15.421], [0.643, 4.684, -15.417], [2.757, 2.606, -15.392], [5.145, 7.107, -14.963], [0.989, 2.922, -14.948], [7.228, 5.016, -14.887], [3.076, 0.874, -14.878], [5.793, 1.522, -14.162], [1.59, 5.717, -14.151], [3.736, 3.598, -14.138], [1.641, 7.782, -14.148], [7.919, 7.747, -14.134], [5.793, 3.589, -14.093], [7.906, 1.512, -14.031], [3.706, 5.708, -14.024], [6.397, 6.445, -13.385], [4.449, 0.046, -13.376], [0.273, 4.217, -13.339], [2.282, 2.269, -13.298], [6.545, 0.152, -13.276], [2.364, 4.348, -13.262], [0.239, 6.423, -13.16], [4.558, 2.258, -12.53], [8.269, 2.312, -11.946], [4.147, 6.548, -11.903], [0.038, 5.824, -11.428], [2.126, 2.072, -10.489], [6.18, 2.158, -10.412], [6.146, 6.227, -10.27], [2.224, 6.257, -10.216], [6.239, 0.048, -8.922], [2.104, 0.071, -8.879], [2.152, 4.08, -8.862], [6.203, 4.146, -8.813], [4.158, 4.136, -7.308], [4.181, 8.364, -7.386], [0.017, 4.168, -7.419], [-0.014, 8.378, -7.416], [4.174, 6.268, -5.916], [4.178, 2.054, -5.872], [0.003, 6.271, -5.95], [-0.001, 2.096, -5.92], [6.262, 2.087, -4.428], [6.262, 6.262, -4.428], [2.087, 2.087, -4.428], [2.087, 6.262, -4.428], [6.262, 4.174, -2.952], [6.262, 0.0, -2.952], [2.087, 4.174, -2.952], [2.087, 0.0, -2.952], [0.0, 8.349, -1.476], [0.0, 4.174, -1.476], [4.174, 8.349, -1.476], [4.174, 4.174, -1.476], [0.0, 2.087, 0.0], [0.0, 6.262, 0.0], [4.174, 2.087, 0.0], [4.174, 6.262, 0.0], [2.087, 6.262, 1.476], [2.087, 2.087, 1.476], [6.262, 6.262, 1.476], [6.262, 2.087, 1.476], [2.087, 0.0, 2.952], [2.087, 4.174, 2.952], [6.262, 0.0, 2.952], [6.262, 4.174, 2.952], [4.174, 4.174, 4.428], [4.174, 8.349, 4.428], [0.0, 4.174, 4.428], [0.0, 0.0, 4.428], [4.172, 6.263, 5.907], [4.175, 2.084, 5.926], [0.0, 6.258, 5.926], [-0.003, 2.089, 5.907], [6.273, 2.076, 7.385], [6.247, 6.28, 7.378], [2.072, 2.106, 7.378], [2.099, 6.25, 7.385], [2.058, 8.353, 8.844], [6.232, 4.179, 8.844], [2.13, 4.173, 8.898], [6.304, 8.347, 8.898], [8.328, 4.217, 10.301], [4.153, 0.043, 10.302], [4.218, 4.142, 10.413], [0.044, 8.316, 10.413], [8.124, 2.151, 11.818], [3.949, 6.326, 11.818], [8.262, 5.799, 12.421], [4.088, 1.624, 12.422], [6.177, 7.96, 13.146], [2.003, 3.785, 13.146], [8.248, 8.052, 13.184], [4.073, 3.877, 13.184], [2.134, 5.882, 13.253], [6.308, 1.708, 13.253], [0.637, 2.434, 13.915], [4.811, 6.608, 13.915], [6.922, 4.529, 13.97], [2.748, 0.355, 13.97], [2.752, 2.41, 14.015], [6.927, 6.585, 14.014], [4.817, 0.372, 14.039], [0.642, 4.547, 14.039], [5.485, 3.094, 14.745], [1.311, 7.268, 14.745], [3.408, 5.158, 14.828], [7.583, 0.984, 14.828], [3.736, 3.391, 15.271], [7.911, 7.565, 15.271], [1.614, 5.508, 15.293], [5.788, 1.333, 15.293], [2.257, 8.21, 15.991], [6.431, 4.035, 15.99], [4.351, 6.124, 16.022], [0.177, 1.949, 16.023], [4.402, 8.261, 16.288], [2.32, 2.003, 16.28], [6.494, 6.177, 16.279], [0.227, 4.086, 16.288], [7.146, 0.571, 16.873], [5.057, 2.66, 16.868], [0.883, 6.834, 16.868], [2.971, 4.746, 16.873], [7.195, 2.712, 17.136], [5.114, 4.797, 17.135], [0.94, 0.623, 17.137], [3.021, 6.887, 17.137], [5.744, 7.517, 17.853], [3.655, 1.254, 17.849], [7.83, 5.428, 17.848], [1.568, 3.343, 17.853], [3.987, 7.846, 18.343], [1.899, 1.587, 18.34], [6.074, 5.761, 18.338], [8.161, 3.671, 18.342], [6.698, 0.123, 19.061], [4.611, 2.211, 19.055], [0.436, 6.385, 19.055], [2.521, 4.299, 19.06], [2.573, 6.436, 19.319], [0.488, 0.174, 19.317], [4.66, 4.349, 19.314], [6.748, 2.259, 19.318], [5.329, 7.102, 19.925], [3.241, 0.842, 19.923], [7.414, 5.016, 19.92], [1.151, 2.929, 19.924], [5.376, 0.89, 20.185], [3.289, 2.979, 20.177], [7.467, 7.151, 20.18], [1.202, 5.066, 20.187], [3.917, 5.69, 20.897], [1.827, 7.778, 20.9], [5.999, 3.602, 20.896], [8.088, 1.512, 20.899], [2.16, 6.022, 21.392], [0.073, 8.104, 21.388], [4.245, 3.932, 21.384], [6.333, 1.844, 21.391], [4.882, 6.651, 22.104], [2.791, 0.388, 22.106], [6.964, 4.56, 22.102], [0.695, 2.48, 22.105], [0.754, 4.622, 22.37], [7.026, 6.696, 22.367], [2.835, 2.533, 22.361], [4.93, 0.438, 22.371], [3.506, 5.275, 22.955], [1.412, 7.36, 22.964], [5.577, 3.183, 22.951], [7.673, 1.091, 22.955]]}, "structure_relaxed_in_r2scan": {"lattice_angstrom": [[8.349, 0.0, 0.0], [0.0, 8.349, 0.0], [-2.684, 3.324, 39.374]], "species": ["B", "B", "B", "B", "B", "B", "B", "B", "B", "B", "B", "B", "B", "B", "B", "Ru", "B", "Ru", "Ru", "Ru", "Ru", "Ru", "Ru", "Ru", "B", "B", "B", "P", "P", "P", "P", "In", "In", "In", "In", "P", "P", "P", "P", "In", "In", "In", "In", "P", "P", "P", "P", "In", "In", "In", "In", "P", "P", "P", "P", "In", "In", "In", "In", "P", "P", "P", "P", "In", "In", "In", "In", "P", "P", "P", "P", "In", "In", "In", "In", "P", "P", "P", "P", "In", "In", "In", "In", "P", "P", "P", "P", "In", "In", "In", "In", "P", "P", "P", "P", "B", "B", "Ru", "Ru", "Ru", "Ru", "Ru", "Ru", "Ru", "Ru", "B", "B", "B", "B", "B", "B", "B", "B", "B", "B", "B", "B", "B", "B", "B", "B", "Ru", "Ru", "Ru", "Ru", "Ru", "Ru", "Ru", "Ru", "B", "B", "B", "B", "B", "B", "B", "B", "B", "B", "B", "B", "B", "B", "B", "B", "Ru", "Ru", "Ru", "Ru", "Ru", "Ru", "Ru", "Ru", "B", "B", "B", "B", "B", "B", "B", "B", "B", "B", "B", "B", "B", "B", "B", "B", "Ru", "Ru", "Ru", "Ru", "Ru", "Ru", "Ru", "Ru"], "cartesian_positions_angstrom": [[-0.015, 2.026, -16.154], [4.149, 6.205, -16.156], [6.238, 4.116, -16.127], [2.068, 8.297, -16.131], [6.885, 6.828, -15.438], [4.764, 0.608, -15.438], [0.604, 4.743, -15.428], [2.723, 2.646, -15.391], [5.107, 7.14, -14.971], [0.948, 2.965, -14.955], [7.18, 5.043, -14.896], [3.02, 0.899, -14.872], [5.734, 1.555, -14.171], [1.536, 5.779, -14.134], [3.712, 3.62, -14.113], [1.597, 7.83, -14.194], [7.89, 7.783, -14.092], [5.751, 3.612, -14.127], [7.863, 1.545, -14.063], [3.656, 5.739, -14.083], [6.369, 6.425, -13.427], [4.388, 0.05, -13.386], [0.176, 4.288, -13.337], [2.228, 2.278, -13.28], [6.493, 0.175, -13.308], [2.303, 4.366, -13.324], [0.229, 6.512, -13.091], [4.523, 2.268, -12.505], [8.251, 2.363, -11.98], [4.138, 6.563, -11.92], [0.127, 5.782, -11.394], [2.18, 2.065, -10.508], [6.16, 2.156, -10.388], [6.178, 6.195, -10.355], [2.302, 6.221, -10.186], [6.256, 0.009, -8.95], [2.124, 0.056, -8.89], [2.187, 4.056, -8.839], [6.221, 4.16, -8.811], [4.193, 4.117, -7.293], [4.208, 8.352, -7.408], [0.035, 4.159, -7.426], [-0.006, 8.369, -7.435], [4.174, 6.266, -5.909], [4.184, 2.033, -5.862], [0.007, 6.267, -5.944], [-0.001, 2.086, -5.915], [6.262, 2.087, -4.428], [6.262, 6.262, -4.428], [2.087, 2.087, -4.428], [2.087, 6.262, -4.428], [6.262, 4.174, -2.952], [6.262, 0.0, -2.952], [2.087, 4.174, -2.952], [2.087, 0.0, -2.952], [0.0, 8.349, -1.476], [0.0, 4.174, -1.476], [4.174, 8.349, -1.476], [4.174, 4.174, -1.476], [0.0, 2.087, 0.0], [0.0, 6.262, 0.0], [4.174, 2.087, 0.0], [4.174, 6.262, 0.0], [2.087, 6.262, 1.476], [2.087, 2.087, 1.476], [6.262, 6.262, 1.476], [6.262, 2.087, 1.476], [2.087, 0.0, 2.952], [2.087, 4.174, 2.952], [6.262, 0.0, 2.952], [6.262, 4.174, 2.952], [4.174, 4.174, 4.428], [4.174, 8.349, 4.428], [0.0, 4.174, 4.428], [0.0, 0.0, 4.428], [4.176, 6.26, 5.9], [4.172, 2.078, 5.921], [-0.002, 6.253, 5.921], [0.002, 2.086, 5.9], [6.278, 2.043, 7.387], [6.244, 6.256, 7.396], [2.07, 2.082, 7.396], [2.104, 6.217, 7.387], [2.056, 8.315, 8.847], [6.234, 4.14, 8.848], [2.132, 4.15, 8.909], [6.302, 8.324, 8.908], [8.327, 4.203, 10.299], [4.148, 0.028, 10.298], [4.224, 4.065, 10.428], [0.045, 8.237, 10.425], [8.1, 2.12, 11.824], [3.928, 6.296, 11.824], [8.283, 5.805, 12.381], [4.108, 1.631, 12.379], [6.181, 7.98, 13.176], [2.007, 3.803, 13.174], [8.279, 8.074, 13.176], [4.107, 3.896, 13.179], [2.142, 5.916, 13.266], [6.314, 1.745, 13.267], [0.644, 2.436, 13.938], [4.816, 6.615, 13.941], [6.921, 4.541, 13.979], [2.746, 0.366, 13.977], [2.761, 2.408, 13.972], [6.934, 6.583, 13.971], [4.805, 0.39, 14.05], [0.632, 4.563, 14.05], [5.491, 3.115, 14.745], [1.317, 7.289, 14.744], [3.41, 5.164, 14.829], [7.584, 0.99, 14.83], [3.726, 3.401, 15.27], [7.901, 7.575, 15.268], [1.596, 5.527, 15.309], [5.772, 1.353, 15.31], [2.254, 8.231, 15.978], [6.427, 4.056, 15.98], [4.341, 6.143, 16.02], [0.168, 1.967, 16.018], [4.395, 8.282, 16.289], [2.315, 2.029, 16.272], [6.491, 6.203, 16.269], [0.22, 4.105, 16.287], [7.143, 0.585, 16.884], [5.045, 2.678, 16.87], [0.871, 6.853, 16.87], [2.967, 4.762, 16.884], [7.184, 2.727, 17.13], [5.109, 4.815, 17.126], [0.936, 0.639, 17.127], [3.011, 6.904, 17.132], [5.738, 7.535, 17.844], [3.648, 1.272, 17.837], [7.824, 5.445, 17.834], [1.563, 3.361, 17.842], [3.985, 7.869, 18.347], [1.896, 1.61, 18.339], [6.072, 5.786, 18.338], [8.159, 3.693, 18.343], [6.696, 0.145, 19.06], [4.608, 2.235, 19.052], [0.435, 6.408, 19.053], [2.518, 4.32, 19.058], [2.575, 6.458, 19.32], [0.488, 0.198, 19.312], [4.66, 4.375, 19.31], [6.747, 2.287, 19.317], [5.326, 7.122, 19.928], [3.23, 0.862, 19.918], [7.406, 5.031, 19.915], [1.148, 2.947, 19.923], [5.372, 0.911, 20.181], [3.289, 3.002, 20.173], [7.467, 7.172, 20.179], [1.197, 5.086, 20.184], [3.917, 5.71, 20.892], [1.822, 7.799, 20.901], [5.996, 3.624, 20.89], [8.088, 1.531, 20.894], [2.163, 6.05, 21.403], [0.072, 8.129, 21.392], [4.246, 3.957, 21.389], [6.336, 1.871, 21.401], [4.885, 6.675, 22.109], [2.799, 0.413, 22.107], [6.972, 4.586, 22.102], [0.703, 2.508, 22.104], [0.764, 4.65, 22.363], [7.027, 6.719, 22.358], [2.844, 2.556, 22.349], [4.944, 0.464, 22.367], [3.503, 5.296, 22.953], [1.405, 7.387, 22.969], [5.576, 3.211, 22.948], [7.678, 1.114, 22.957]]}}, {"contact_face": "(010)", "contact_strains_percent": [2.9, -2.5], "area_angstrom2": 69.7, "formula": "B61In33P38Ru36", "electron_barrier_eV": 0.4, "hole_barrier_eV": 0.94, "interface_energy_J_per_m2": 1.39, "rough_electron_barriers_at_the_semiconductors_upper_and_lower_faces_from_the_field_in_its_middle_eV": [0.45, 0.34], "k_mesh": [4, 2, 1], "largest_force_eV_per_angstrom": 0.111, "relaxation_settled": true, "thickest_mixed_layer_angstrom": 0.0, "contact_atoms": 97, "contact_atoms_over_3.6_angstrom_from_the_semiconductors": 61, "structure_from_the_learned_potential": {"lattice_angstrom": [[4.174, 4.174, 0.0], [-8.349, 8.349, 0.0], [3.092, -1.062, 38.366]], "species": ["B", "B", "B", "B", "B", "B", "Ru", "Ru", "Ru", "Ru", "Ru", "Ru", "B", "B", "B", "B", "B", "B", "B", "B", "B", "B", "B", "B", "Ru", "Ru", "Ru", "Ru", "Ru", "Ru", "B", "P", "P", "P", "P", "P", "In", "In", "In", "In", "P", "P", "P", "P", "In", "In", "In", "In", "P", "P", "P", "P", "In", "In", "In", "In", "P", "P", "P", "P", "In", "In", "In", "In", "P", "P", "P", "P", "In", "In", "In", "In", "P", "P", "P", "P", "In", "In", "In", "In", "P", "P", "P", "P", "In", "In", "In", "In", "P", "P", "P", "P", "In", "In", "In", "In", "P", "P", "In", "P", "P", "P", "Ru", "Ru", "Ru", "Ru", "Ru", "Ru", "B", "B", "B", "B", "B", "B", "B", "B", "B", "B", "B", "B", "Ru", "Ru", "Ru", "Ru", "Ru", "Ru", "B", "B", "B", "B", "B", "B", "B", "B", "B", "B", "B", "B", "Ru", "Ru", "Ru", "Ru", "Ru", "Ru", "B", "B", "B", "B", "B", "B", "B", "B", "B", "B", "B", "B", "Ru", "Ru", "Ru", "Ru", "Ru", "Ru", "B", "B", "B", "B", "B", "B"], "cartesian_positions_angstrom": [[-4.725, 11.145, -16.762], [-1.918, 8.374, -16.732], [-6.809, 9.067, -16.738], [-4.001, 6.287, -16.718], [0.862, 5.6, -16.704], [-1.216, 3.508, -16.694], [-3.369, 9.77, -15.866], [-5.469, 7.685, -15.854], [2.224, 4.235, -15.809], [-0.582, 7.05, -15.807], [0.15, 2.146, -15.793], [-2.646, 4.964, -15.774], [-4.738, 11.102, -14.891], [0.892, 5.603, -14.818], [-4.032, 6.329, -14.808], [-1.952, 8.389, -14.807], [-1.192, 3.488, -14.779], [-6.785, 9.035, -14.796], [-7.155, 7.258, -14.543], [-4.988, 9.305, -14.502], [-1.469, 1.675, -14.417], [-2.264, 6.632, -14.39], [0.597, 3.778, -14.35], [-4.309, 4.526, -14.354], [-2.89, 3.121, -13.627], [-5.75, 5.908, -13.626], [-0.778, 5.273, -13.604], [2.048, 2.318, -13.567], [-0.08, 0.195, -13.524], [-3.613, 8.039, -13.5], [-4.31, 4.524, -12.524], [0.625, 3.89, -12.276], [-4.131, 10.418, -12.181], [-4.149, 6.311, -11.81], [-0.265, 6.931, -11.809], [0.054, 1.851, -11.725], [1.927, 6.184, -10.516], [-2.149, 10.466, -10.388], [-6.121, 10.326, -10.337], [-2.135, 6.259, -10.19], [-2.071, 4.091, -8.891], [2.095, 4.144, -8.914], [-2.132, 8.407, -8.828], [-6.242, 8.294, -8.803], [4.145, 4.203, -7.402], [0.021, 4.154, -7.413], [0.012, 8.349, -7.405], [-4.182, 8.348, -7.319], [0.0, 2.092, -5.906], [0.001, 6.252, -5.933], [-4.168, 6.24, -5.897], [-4.179, 10.464, -5.904], [-2.087, 10.436, -4.428], [-6.262, 10.436, -4.428], [2.087, 6.262, -4.428], [-2.087, 6.262, -4.428], [-6.262, 8.349, -2.952], [2.087, 4.174, -2.952], [-2.087, 4.174, -2.952], [-2.087, 8.349, -2.952], [0.0, 8.349, -1.476], [-4.174, 8.349, -1.476], [4.174, 4.174, -1.476], [0.0, 4.174, -1.476], [-4.174, 6.262, 0.0], [-4.174, 10.436, 0.0], [0.0, 2.087, 0.0], [0.0, 6.262, 0.0], [2.087, 6.262, 1.476], [-2.087, 6.262, 1.476], [-2.087, 10.436, 1.476], [2.087, 2.087, 1.476], [-2.087, 4.174, 2.952], [-2.087, 8.349, 2.952], [-6.262, 8.349, 2.952], [2.087, 4.174, 2.952], [4.174, 4.174, 4.428], [0.0, 4.174, 4.428], [0.0, 8.349, 4.428], [-4.174, 8.349, 4.428], [0.103, 2.065, 5.872], [-0.027, 6.278, 5.865], [-4.243, 6.291, 5.939], [-4.162, 10.411, 5.966], [-2.113, 10.412, 7.534], [2.116, 2.037, 7.494], [2.131, 6.115, 7.189], [-2.121, 6.486, 7.343], [-1.995, 4.176, 8.336], [2.112, 4.21, 8.873], [-6.558, 8.304, 8.981], [-2.101, 8.38, 9.155], [-3.854, 4.26, 9.923], [-0.154, 4.127, 9.963], [-4.444, 12.283, 10.769], [-5.508, 7.945, 11.232], [-0.018, 2.199, 11.608], [-3.868, 6.073, 11.677], [-2.665, 9.061, 11.865], [0.934, 7.061, 12.099], [-0.601, 5.524, 12.095], [2.048, 2.551, 12.16], [-2.345, 6.65, 13.35], [-7.222, 7.319, 13.379], [-4.456, 4.585, 13.413], [-1.578, 1.8, 13.438], [-5.098, 9.401, 13.489], [0.472, 3.9, 13.48], [-3.044, 3.147, 14.235], [1.888, 2.451, 14.272], [-0.943, 5.269, 14.267], [-0.206, 0.354, 14.281], [-5.848, 5.984, 14.281], [-3.716, 8.007, 14.298], [-6.797, 8.996, 14.636], [-4.685, 11.112, 14.665], [-4.032, 6.237, 14.658], [-1.228, 3.463, 14.664], [-1.934, 8.327, 14.672], [0.865, 5.554, 14.714], [2.305, 4.123, 15.646], [-3.293, 9.677, 15.654], [-2.587, 4.795, 15.655], [0.219, 2.021, 15.66], [-5.378, 7.592, 15.658], [-0.503, 6.896, 15.663], [-1.225, 3.442, 16.559], [-4.019, 6.226, 16.558], [-6.79, 9.022, 16.57], [-1.934, 8.323, 16.565], [-4.708, 11.116, 16.574], [0.858, 5.539, 16.58], [-3.017, 3.157, 17.027], [-0.227, 0.378, 17.036], [-5.799, 5.929, 17.027], [-0.937, 5.233, 17.022], [1.862, 2.464, 17.03], [-3.719, 8.018, 17.028], [-1.667, 1.796, 17.953], [-7.228, 7.374, 17.954], [-4.452, 4.576, 17.951], [0.419, 3.881, 17.951], [-5.144, 9.462, 17.96], [-2.367, 6.661, 17.942], [-3.016, 3.148, 18.877], [-0.234, 0.373, 18.891], [-5.809, 5.928, 18.871], [-0.93, 5.234, 18.874], [1.851, 2.461, 18.888], [-3.722, 8.014, 18.868], [0.867, 5.522, 19.333], [-4.699, 11.1, 19.341], [-1.924, 8.303, 19.316], [-1.214, 3.435, 19.333], [-6.786, 9.014, 19.342], [-4.01, 6.218, 19.317], [-0.484, 6.877, 20.248], [2.301, 4.096, 20.273], [-3.281, 9.654, 20.24], [-2.566, 4.792, 20.241], [0.216, 2.014, 20.28], [-5.365, 7.57, 20.25], [0.874, 5.531, 21.189], [-4.689, 11.096, 21.199], [-1.941, 8.293, 21.156], [-1.213, 3.452, 21.191], [-6.778, 9.008, 21.202], [-4.012, 6.216, 21.155]]}, "structure_relaxed_in_r2scan": {"lattice_angstrom": [[4.174, 4.174, 0.0], [-8.349, 8.349, 0.0], [3.075, -1.06, 38.313]], "species": ["B", "B", "B", "B", "B", "B", "Ru", "Ru", "Ru", "Ru", "Ru", "Ru", "B", "B", "B", "B", "B", "B", "B", "B", "B", "B", "B", "B", "Ru", "Ru", "Ru", "Ru", "Ru", "Ru", "B", "P", "P", "P", "P", "P", "In", "In", "In", "In", "P", "P", "P", "P", "In", "In", "In", "In", "P", "P", "P", "P", "In", "In", "In", "In", "P", "P", "P", "P", "In", "In", "In", "In", "P", "P", "P", "P", "In", "In", "In", "In", "P", "P", "P", "P", "In", "In", "In", "In", "P", "P", "P", "P", "In", "In", "In", "In", "P", "P", "P", "P", "In", "In", "In", "In", "P", "P", "In", "P", "P", "P", "Ru", "Ru", "Ru", "Ru", "Ru", "Ru", "B", "B", "B", "B", "B", "B", "B", "B", "B", "B", "B", "B", "Ru", "Ru", "Ru", "Ru", "Ru", "Ru", "B", "B", "B", "B", "B", "B", "B", "B", "B", "B", "B", "B", "Ru", "Ru", "Ru", "Ru", "Ru", "Ru", "B", "B", "B", "B", "B", "B", "B", "B", "B", "B", "B", "B", "Ru", "Ru", "Ru", "Ru", "Ru", "Ru", "B", "B", "B", "B", "B", "B"], "cartesian_positions_angstrom": [[-4.716, 11.155, -16.738], [-1.918, 8.375, -16.689], [-6.799, 9.078, -16.711], [-3.998, 6.294, -16.679], [0.871, 5.608, -16.669], [-1.222, 3.514, -16.66], [-3.351, 9.779, -15.83], [-5.441, 7.72, -15.801], [2.24, 4.245, -15.769], [-0.559, 7.071, -15.746], [0.168, 2.156, -15.764], [-2.661, 4.943, -15.72], [-4.721, 11.132, -14.857], [0.902, 5.613, -14.781], [-4.046, 6.339, -14.749], [-1.952, 8.39, -14.762], [-1.175, 3.481, -14.743], [-6.772, 9.066, -14.772], [-7.139, 7.295, -14.535], [-4.996, 9.348, -14.47], [-1.461, 1.683, -14.362], [-2.268, 6.621, -14.342], [0.608, 3.805, -14.345], [-4.34, 4.566, -14.32], [-2.924, 3.158, -13.633], [-5.861, 5.898, -13.551], [-0.792, 5.253, -13.603], [2.011, 2.364, -13.565], [-0.07, 0.235, -13.536], [-3.64, 8.068, -13.497], [-4.272, 4.547, -12.509], [0.605, 3.923, -12.222], [-4.149, 10.275, -12.24], [-4.147, 6.368, -11.849], [-0.317, 6.937, -11.844], [0.046, 1.86, -11.743], [1.871, 6.121, -10.57], [-2.175, 10.46, -10.426], [-6.131, 10.346, -10.333], [-2.16, 6.245, -10.154], [-2.077, 4.046, -8.929], [2.12, 4.142, -8.905], [-2.114, 8.417, -8.844], [-6.24, 8.295, -8.837], [4.165, 4.196, -7.391], [0.016, 4.137, -7.429], [0.032, 8.342, -7.408], [-4.172, 8.343, -7.339], [0.001, 2.089, -5.901], [-0.002, 6.24, -5.938], [-4.168, 6.24, -5.902], [-4.178, 10.452, -5.903], [-2.087, 10.436, -4.428], [-6.262, 10.436, -4.428], [2.087, 6.262, -4.428], [-2.087, 6.262, -4.428], [-6.262, 8.349, -2.952], [2.087, 4.174, -2.952], [-2.087, 4.174, -2.952], [-2.087, 8.349, -2.952], [0.0, 8.349, -1.476], [-4.174, 8.349, -1.476], [4.174, 4.174, -1.476], [0.0, 4.174, -1.476], [-4.174, 6.262, 0.0], [-4.174, 10.436, 0.0], [0.0, 2.087, 0.0], [0.0, 6.262, 0.0], [2.087, 6.262, 1.476], [-2.087, 6.262, 1.476], [-2.087, 10.436, 1.476], [2.087, 2.087, 1.476], [-2.087, 4.174, 2.952], [-2.087, 8.349, 2.952], [-6.262, 8.349, 2.952], [2.087, 4.174, 2.952], [4.174, 4.174, 4.428], [0.0, 4.174, 4.428], [0.0, 8.349, 4.428], [-4.174, 8.349, 4.428], [0.114, 2.071, 5.87], [-0.042, 6.278, 5.862], [-4.257, 6.297, 5.938], [-4.165, 10.419, 5.964], [-2.124, 10.446, 7.559], [2.119, 2.059, 7.51], [2.131, 6.111, 7.165], [-2.137, 6.519, 7.344], [-2.015, 4.185, 8.289], [2.123, 4.246, 8.9], [-6.562, 8.345, 9.022], [-2.103, 8.391, 9.166], [-3.852, 4.239, 9.911], [-0.171, 4.155, 9.915], [-4.455, 12.281, 10.845], [-5.48, 7.873, 11.265], [-0.043, 2.292, 11.65], [-3.775, 6.026, 11.684], [-2.702, 9.04, 11.893], [0.911, 6.999, 12.062], [-0.608, 5.474, 12.101], [2.049, 2.531, 12.126], [-2.283, 6.619, 13.386], [-7.2, 7.29, 13.39], [-4.437, 4.534, 13.417], [-1.595, 1.77, 13.396], [-5.104, 9.395, 13.49], [0.478, 3.851, 13.512], [-3.022, 3.129, 14.237], [1.886, 2.434, 14.29], [-0.927, 5.225, 14.295], [-0.2, 0.331, 14.306], [-5.827, 5.956, 14.275], [-3.708, 8.0, 14.258], [-6.794, 8.987, 14.648], [-4.691, 11.1, 14.67], [-4.024, 6.239, 14.621], [-1.22, 3.421, 14.678], [-1.939, 8.312, 14.664], [0.87, 5.545, 14.722], [2.3, 4.108, 15.654], [-3.292, 9.668, 15.646], [-2.586, 4.773, 15.627], [0.199, 1.993, 15.654], [-5.362, 7.584, 15.649], [-0.505, 6.884, 15.673], [-1.231, 3.429, 16.563], [-4.012, 6.216, 16.555], [-6.788, 9.001, 16.572], [-1.927, 8.314, 16.562], [-4.701, 11.097, 16.582], [0.865, 5.526, 16.595], [-3.018, 3.151, 17.015], [-0.231, 0.363, 17.025], [-5.803, 5.931, 17.0], [-0.944, 5.223, 17.002], [1.848, 2.453, 17.003], [-3.725, 8.015, 16.999], [-1.665, 1.794, 17.961], [-7.232, 7.361, 17.96], [-4.449, 4.573, 17.94], [0.419, 3.876, 17.95], [-5.148, 9.454, 17.953], [-2.366, 6.662, 17.939], [-3.022, 3.148, 18.881], [-0.237, 0.369, 18.899], [-5.804, 5.928, 18.87], [-0.934, 5.234, 18.874], [1.848, 2.455, 18.887], [-3.725, 8.015, 18.866], [0.863, 5.521, 19.318], [-4.706, 11.095, 19.323], [-1.92, 8.303, 19.292], [-1.218, 3.436, 19.319], [-6.789, 9.011, 19.324], [-4.012, 6.218, 19.3], [-0.488, 6.878, 20.24], [2.287, 4.092, 20.266], [-3.288, 9.654, 20.224], [-2.577, 4.79, 20.232], [0.211, 2.018, 20.261], [-5.365, 7.575, 20.239], [0.867, 5.528, 21.206], [-4.693, 11.096, 21.205], [-1.937, 8.296, 21.154], [-1.226, 3.453, 21.189], [-6.782, 9.01, 21.204], [-4.002, 6.221, 21.164]]}}, {"contact_face": "(001)", "contact_strains_percent": [2.9, -4.6], "area_angstrom2": 52.3, "formula": "B48In24P28Ru31", "electron_barrier_eV": 0.66, "hole_barrier_eV": 0.68, "interface_energy_J_per_m2": 1.21, "k_mesh": [6, 4, 1], "largest_force_eV_per_angstrom": 0.109, "relaxation_settled": true, "thickest_mixed_layer_angstrom": 0.4, "contact_atoms": 79, "contact_atoms_over_3.6_angstrom_from_the_semiconductors": 49, "structure_from_the_learned_potential": {"lattice_angstrom": [[4.174, 4.174, 0.0], [-8.349, 4.174, 0.0], [-4.083, 1.701, 38.643]], "species": ["B", "B", "B", "B", "B", "B", "B", "B", "B", "B", "B", "B", "B", "B", "B", "B", "Ru", "Ru", "Ru", "Ru", "P", "Ru", "Ru", "Ru", "P", "P", "P", "In", "In", "In", "P", "P", "P", "In", "In", "In", "P", "P", "P", "In", "In", "In", "P", "P", "P", "In", "In", "In", "P", "P", "P", "In", "In", "In", "P", "P", "P", "In", "In", "In", "P", "P", "P", "In", "In", "In", "P", "P", "P", "In", "In", "In", "P", "P", "P", "Ru", "Ru", "Ru", "Ru", "Ru", "Ru", "Ru", "Ru", "B", "B", "B", "B", "B", "B", "B", "B", "B", "B", "B", "B", "B", "B", "B", "B", "Ru", "Ru", "Ru", "Ru", "Ru", "Ru", "Ru", "Ru", "B", "B", "B", "B", "B", "B", "B", "B", "B", "B", "B", "B", "B", "B", "B", "B", "Ru", "Ru", "Ru", "Ru", "Ru", "Ru", "Ru", "Ru"], "cartesian_positions_angstrom": [[-1.142, 6.069, -15.837], [-7.19, 3.78, -15.844], [1.964, 2.94, -15.822], [0.126, 4.804, -15.823], [-0.098, 0.89, -15.822], [-5.094, 5.854, -15.827], [-1.958, 2.732, -15.814], [-3.236, 3.998, -15.809], [-4.599, 3.244, -14.798], [2.71, 4.31, -14.765], [-3.735, 6.589, -14.772], [-5.856, 4.536, -14.77], [-2.683, 1.411, -14.724], [-2.474, 5.333, -14.723], [-0.637, 3.439, -14.664], [0.642, 2.223, -14.656], [-7.857, 4.372, -13.909], [-5.667, 6.552, -13.891], [-0.458, 5.449, -13.884], [-2.648, 3.375, -13.869], [-5.558, 3.544, -13.075], [2.121, 4.941, -12.797], [-3.079, 6.099, -12.774], [-0.019, 2.854, -12.644], [-4.758, 7.507, -11.879], [-3.834, 4.11, -11.822], [0.112, 4.875, -11.652], [-1.736, 2.182, -10.453], [1.585, 2.164, -10.467], [-1.971, 6.14, -10.272], [-6.266, 4.203, -8.984], [2.071, 4.212, -8.856], [-2.046, 4.102, -8.749], [-4.218, 4.188, -7.421], [4.177, 4.142, -7.435], [0.061, 4.194, -7.311], [-4.17, 6.257, -5.911], [0.012, 2.053, -5.906], [-4.187, 2.127, -5.888], [-2.087, 2.087, -4.428], [-2.087, 6.262, -4.428], [-6.262, 6.262, -4.428], [-2.087, 4.174, -2.952], [-6.262, 4.174, -2.952], [2.087, 4.174, -2.952], [4.174, 4.174, -1.476], [0.0, 4.174, -1.476], [-4.174, 4.174, -1.476], [0.0, 2.087, 0.0], [-4.174, 2.087, 0.0], [-4.174, 6.262, 0.0], [-2.087, 6.262, 1.476], [2.087, 2.087, 1.476], [-2.087, 2.087, 1.476], [-6.262, 4.174, 2.952], [2.087, 4.174, 2.952], [-2.087, 4.174, 2.952], [0.0, 4.174, 4.428], [-4.174, 4.174, 4.428], [0.0, 0.0, 4.428], [-4.216, 2.095, 5.908], [-4.183, 6.261, 5.909], [0.052, 2.078, 5.887], [2.107, 2.058, 7.436], [-2.062, 2.141, 7.297], [-2.134, 6.247, 7.434], [2.051, 4.232, 8.747], [-2.119, 4.136, 8.864], [-6.257, 4.156, 8.983], [-0.101, 0.134, 10.353], [0.019, 4.507, 10.38], [-4.185, 3.613, 10.512], [-1.516, 2.113, 11.631], [1.827, 2.668, 11.657], [-3.006, 5.635, 11.864], [-3.544, 1.935, 12.633], [-4.554, 7.157, 12.754], [-1.419, 4.078, 12.8], [-6.791, 4.952, 12.815], [1.182, 3.465, 13.851], [-0.991, 1.456, 13.855], [-3.992, 4.608, 13.87], [-2.05, 6.558, 13.89], [-4.191, 2.583, 14.637], [1.204, 5.478, 14.651], [-6.001, 4.407, 14.684], [1.029, 1.478, 14.686], [3.14, 3.64, 14.703], [-0.796, 3.399, 14.714], [-3.988, 6.547, 14.754], [-2.069, 4.618, 14.761], [0.524, 4.141, 15.786], [1.786, 2.858, 15.788], [-3.44, 3.89, 15.799], [-1.596, 2.046, 15.796], [-0.312, 0.785, 15.792], [-4.708, 5.174, 15.801], [-1.336, 5.997, 15.806], [-2.612, 7.269, 15.813], [-4.597, 7.16, 16.698], [-3.554, 1.935, 16.683], [-6.676, 5.066, 16.684], [-1.453, 4.012, 16.701], [-0.944, 1.41, 17.888], [-4.075, 4.541, 17.893], [1.145, 3.499, 17.886], [-1.988, 6.63, 17.893], [3.12, 3.609, 18.771], [-4.186, 2.565, 18.767], [1.036, 1.52, 18.763], [-2.096, 4.652, 18.772], [-3.963, 6.517, 18.77], [1.252, 5.475, 18.761], [-6.05, 4.43, 18.771], [-0.829, 3.386, 18.772], [-0.308, 0.78, 19.844], [-3.442, 3.912, 19.854], [1.778, 2.863, 19.844], [-1.354, 5.997, 19.852], [-2.618, 7.263, 19.85], [-1.577, 2.046, 19.841], [-4.705, 5.174, 19.856], [0.514, 4.13, 19.848], [-4.594, 7.153, 20.726], [-3.547, 1.935, 20.725], [-6.681, 5.065, 20.732], [-1.463, 4.019, 20.728], [-0.949, 1.412, 21.904], [-4.08, 4.547, 21.942], [1.147, 3.492, 21.925], [-1.991, 6.629, 21.93]]}, "structure_relaxed_in_r2scan": {"lattice_angstrom": [[4.174, 4.174, 0.0], [-8.349, 4.174, 0.0], [-4.085, 1.735, 38.683]], "species": ["B", "B", "B", "B", "B", "B", "B", "B", "B", "B", "B", "B", "B", "B", "B", "B", "Ru", "Ru", "Ru", "Ru", "P", "Ru", "Ru", "Ru", "P", "P", "P", "In", "In", "In", "P", "P", "P", "In", "In", "In", "P", "P", "P", "In", "In", "In", "P", "P", "P", "In", "In", "In", "P", "P", "P", "In", "In", "In", "P", "P", "P", "In", "In", "In", "P", "P", "P", "In", "In", "In", "P", "P", "P", "In", "In", "In", "P", "P", "P", "Ru", "Ru", "Ru", "Ru", "Ru", "Ru", "Ru", "Ru", "B", "B", "B", "B", "B", "B", "B", "B", "B", "B", "B", "B", "B", "B", "B", "B", "Ru", "Ru", "Ru", "Ru", "Ru", "Ru", "Ru", "Ru", "B", "B", "B", "B", "B", "B", "B", "B", "B", "B", "B", "B", "B", "B", "B", "B", "Ru", "Ru", "Ru", "Ru", "Ru", "Ru", "Ru", "Ru"], "cartesian_positions_angstrom": [[-1.162, 6.045, -15.864], [-7.185, 3.735, -15.878], [1.932, 2.905, -15.851], [0.118, 4.767, -15.846], [-0.105, 0.859, -15.844], [-5.112, 5.812, -15.867], [-1.969, 2.692, -15.84], [-3.251, 3.97, -15.841], [-4.601, 3.229, -14.812], [2.72, 4.262, -14.778], [-3.757, 6.536, -14.808], [-5.857, 4.505, -14.771], [-2.682, 1.362, -14.735], [-2.484, 5.297, -14.748], [-0.671, 3.41, -14.67], [0.62, 2.188, -14.66], [-7.84, 4.313, -13.945], [-5.696, 6.507, -13.943], [-0.466, 5.443, -13.911], [-2.672, 3.348, -13.909], [-5.584, 3.428, -13.064], [2.174, 4.92, -12.812], [-3.134, 6.03, -12.796], [-0.041, 2.834, -12.655], [-4.771, 7.421, -11.919], [-3.826, 4.038, -11.854], [0.166, 4.846, -11.668], [-1.674, 2.182, -10.433], [1.561, 2.247, -10.395], [-2.038, 6.183, -10.287], [-6.263, 4.245, -8.982], [2.093, 4.271, -8.825], [-2.049, 4.13, -8.775], [-4.212, 4.209, -7.416], [4.201, 4.171, -7.4], [0.05, 4.234, -7.308], [-4.168, 6.273, -5.91], [0.013, 2.089, -5.905], [-4.188, 2.153, -5.884], [-2.087, 2.087, -4.428], [-2.087, 6.262, -4.428], [-6.262, 6.262, -4.428], [-2.087, 4.174, -2.952], [-6.262, 4.174, -2.952], [2.087, 4.174, -2.952], [4.174, 4.174, -1.476], [0.0, 4.174, -1.476], [-4.174, 4.174, -1.476], [0.0, 2.087, 0.0], [-4.174, 2.087, 0.0], [-4.174, 6.262, 0.0], [-2.087, 6.262, 1.476], [2.087, 2.087, 1.476], [-2.087, 2.087, 1.476], [-6.262, 4.174, 2.952], [2.087, 4.174, 2.952], [-2.087, 4.174, 2.952], [0.0, 4.174, 4.428], [-4.174, 4.174, 4.428], [0.0, 0.0, 4.428], [-4.184, 2.098, 5.907], [-4.154, 6.262, 5.908], [0.082, 2.079, 5.881], [2.14, 2.054, 7.416], [-2.023, 2.144, 7.278], [-2.097, 6.264, 7.418], [2.106, 4.237, 8.737], [-2.031, 4.146, 8.848], [-6.191, 4.163, 8.981], [-0.054, 0.118, 10.331], [0.099, 4.495, 10.358], [-4.072, 3.588, 10.45], [-1.534, 2.147, 11.669], [1.828, 2.606, 11.661], [-3.062, 5.64, 11.931], [-3.561, 1.888, 12.642], [-4.572, 7.192, 12.76], [-1.388, 4.133, 12.801], [-6.891, 4.936, 12.86], [1.178, 3.43, 13.864], [-1.021, 1.468, 13.894], [-4.045, 4.578, 13.901], [-2.064, 6.575, 13.921], [-4.22, 2.562, 14.649], [1.181, 5.458, 14.662], [-6.032, 4.404, 14.702], [0.986, 1.478, 14.716], [3.123, 3.643, 14.716], [-0.821, 3.409, 14.71], [-4.004, 6.54, 14.756], [-2.1, 4.63, 14.751], [0.504, 4.13, 15.804], [1.773, 2.841, 15.81], [-3.46, 3.871, 15.815], [-1.632, 2.048, 15.821], [-0.336, 0.784, 15.829], [-4.739, 5.173, 15.816], [-1.353, 5.994, 15.825], [-2.639, 7.272, 15.84], [-4.616, 7.158, 16.711], [-3.584, 1.918, 16.697], [-6.701, 5.057, 16.712], [-1.479, 4.01, 16.699], [-0.964, 1.41, 17.91], [-4.089, 4.537, 17.907], [1.131, 3.488, 17.902], [-2.008, 6.626, 17.912], [3.101, 3.607, 18.784], [-4.208, 2.564, 18.779], [1.016, 1.518, 18.777], [-2.117, 4.653, 18.782], [-3.976, 6.51, 18.786], [1.237, 5.469, 18.769], [-6.063, 4.421, 18.784], [-0.846, 3.384, 18.779], [-0.323, 0.773, 19.862], [-3.455, 3.902, 19.876], [1.764, 2.852, 19.86], [-1.365, 5.99, 19.869], [-2.638, 7.256, 19.872], [-1.598, 2.046, 19.858], [-4.727, 5.17, 19.876], [0.494, 4.129, 19.862], [-4.614, 7.147, 20.745], [-3.562, 1.929, 20.743], [-6.701, 5.056, 20.747], [-1.482, 4.015, 20.742], [-0.967, 1.408, 21.92], [-4.101, 4.547, 21.963], [1.133, 3.482, 21.931], [-1.999, 6.621, 21.96]]}}, {"contact_face": "(010)", "contact_strains_percent": [3.0, -2.6], "area_angstrom2": 104.6, "formula": "B108In50P53Ru63", "electron_barrier_eV": 0.41, "hole_barrier_eV": 0.92, "interface_energy_J_per_m2": 1.52, "k_mesh": [4, 2, 1], "largest_force_eV_per_angstrom": 0.102, "relaxation_settled": true, "thickest_mixed_layer_angstrom": 0.0, "contact_atoms": 171, "contact_atoms_over_3.6_angstrom_from_the_semiconductors": 118, "structure_from_the_learned_potential": {"lattice_angstrom": [[8.349, 0.0, 0.0], [0.0, 12.523, 0.0], [-2.228, 2.003, 40.056]], "species": ["B", "B", "B", "B", "B", "B", "B", "B", "B", "Ru", "Ru", "Ru", "Ru", "Ru", "Ru", "Ru", "Ru", "Ru", "B", "B", "B", "B", "B", "B", "B", "B", "B", "B", "B", "B", "B", "B", "B", "B", "B", "B", "Ru", "Ru", "Ru", "Ru", "Ru", "Ru", "Ru", "Ru", "Ru", "P", "In", "P", "P", "P", "P", "P", "In", "In", "In", "In", "In", "In", "P", "P", "P", "P", "P", "P", "In", "In", "In", "In", "In", "In", "P", "P", "P", "P", "P", "P", "In", "In", "In", "In", "In", "In", "P", "P", "P", "P", "P", "P", "In", "In", "In", "In", "In", "In", "P", "P", "P", "P", "P", "P", "In", "In", "In", "In", "In", "In", "P", "P", "P", "P", "P", "P", "In", "In", "In", "In", "In", "In", "P", "P", "P", "P", "P", "P", "In", "In", "In", "In", "In", "In", "P", "P", "P", "P", "P", "P", "In", "In", "In", "In", "In", "In", "In", "P", "P", "P", "P", "P", "Ru", "Ru", "Ru", "Ru", "Ru", "Ru", "Ru", "Ru", "Ru", "B", "B", "B", "B", "B", "B", "B", "B", "B", "B", "B", "B", "B", "B", "B", "B", "B", "B", "Ru", "Ru", "Ru", "Ru", "Ru", "Ru", "Ru", "Ru", "Ru", "B", "B", "B", "B", "B", "B", "B", "B", "B", "B", "B", "B", "B", "B", "B", "B", "B", "B", "Ru", "Ru", "Ru", "Ru", "Ru", "Ru", "Ru", "Ru", "Ru", "B", "B", "B", "B", "B", "B", "B", "B", "B", "B", "B", "B", "B", "B", "B", "B", "B", "B", "Ru", "Ru", "Ru", "Ru", "Ru", "Ru", "Ru", "Ru", "Ru", "B", "B", "B", "B", "B", "B", "B", "B", "B", "B", "B", "B", "B", "B", "B", "B", "B", "B", "Ru", "Ru", "Ru", "Ru", "Ru", "Ru", "Ru", "Ru", "Ru", "B", "B", "B", "B", "B", "B", "B", "B", "B"], "cartesian_positions_angstrom": [[5.107, 10.312, -16.486], [0.469, 11.712, -16.479], [6.051, 7.523, -16.484], [3.261, 3.348, -16.475], [1.411, 8.91, -16.473], [6.974, 4.742, -16.471], [7.882, 1.963, -16.463], [2.349, 6.13, -16.464], [4.181, 0.569, -16.45], [3.22, 9.549, -15.581], [7.876, 8.149, -15.594], [6.912, 10.955, -15.581], [2.277, 12.369, -15.558], [0.452, 5.38, -15.56], [5.084, 3.959, -15.553], [1.349, 2.592, -15.545], [4.171, 6.768, -15.552], [5.993, 1.188, -15.52], [3.244, 3.331, -14.62], [0.474, 11.688, -14.59], [6.976, 4.749, -14.59], [7.884, 1.952, -14.581], [5.111, 10.296, -14.589], [6.064, 7.501, -14.584], [2.37, 6.116, -14.558], [4.181, 0.552, -14.51], [1.448, 8.873, -14.514], [1.942, 10.646, -14.222], [6.573, 9.258, -14.212], [7.569, 6.497, -14.194], [0.994, 0.9, -14.144], [2.898, 7.844, -14.138], [0.082, 3.712, -14.15], [5.657, 12.048, -14.134], [4.698, 2.307, -14.129], [3.844, 5.076, -14.123], [0.037, 9.977, -13.421], [3.774, 11.322, -13.394], [1.958, 4.42, -13.403], [6.593, 3.05, -13.329], [2.845, 1.666, -13.352], [4.706, 8.631, -13.339], [1.046, 7.185, -13.314], [5.708, 5.813, -13.319], [7.566, 0.22, -13.229], [0.077, 3.908, -12.036], [7.069, 8.035, -11.915], [4.519, 2.629, -12.003], [3.892, 4.813, -12.03], [8.008, 1.818, -11.561], [4.364, 10.136, -11.568], [-0.07, 11.167, -11.5], [1.937, 6.39, -10.837], [2.127, 1.902, -10.559], [6.5, 5.42, -10.795], [2.136, 10.486, -10.3], [6.295, 10.545, -9.974], [6.037, 1.968, -9.956], [2.0, 4.206, -9.144], [2.102, 8.273, -8.992], [6.4, 8.16, -9.042], [2.166, 0.029, -8.775], [6.212, 4.15, -8.69], [6.187, 12.515, -8.473], [4.074, 12.53, -7.127], [3.956, 4.261, -7.47], [4.239, 8.298, -7.552], [0.087, 12.532, -7.29], [0.098, 4.17, -7.427], [0.047, 8.296, -7.449], [4.151, 2.202, -5.888], [4.162, 6.293, -5.94], [4.171, 10.328, -5.902], [0.017, 2.118, -5.889], [0.016, 6.242, -5.922], [0.016, 10.383, -5.921], [6.262, 10.436, -4.428], [6.262, 2.087, -4.428], [6.262, 6.262, -4.428], [2.087, 10.436, -4.428], [2.087, 2.087, -4.428], [2.087, 6.262, -4.428], [6.262, 0.0, -2.952], [6.262, 4.174, -2.952], [6.262, 8.349, -2.952], [2.087, 0.0, -2.952], [2.087, 4.174, -2.952], [2.087, 8.349, -2.952], [0.0, 8.349, -1.476], [0.0, 12.524, -1.476], [0.0, 4.174, -1.476], [4.174, 8.349, -1.476], [4.174, 12.524, -1.476], [4.174, 4.174, -1.476], [0.0, 10.436, 0.0], [0.0, 2.087, 0.0], [0.0, 6.262, 0.0], [4.174, 10.436, 0.0], [4.174, 2.087, 0.0], [4.174, 6.262, 0.0], [2.087, 6.262, 1.476], [2.087, 10.436, 1.476], [2.087, 2.087, 1.476], [6.262, 6.262, 1.476], [6.262, 10.436, 1.476], [6.262, 2.087, 1.476], [2.087, 8.349, 2.952], [2.087, 0.0, 2.952], [2.087, 4.174, 2.952], [6.262, 8.349, 2.952], [6.262, 0.0, 2.952], [6.262, 4.174, 2.952], [4.174, 4.174, 4.428], [4.174, 8.349, 4.428], [4.174, 12.524, 4.428], [0.0, 4.174, 4.428], [0.0, 8.349, 4.428], [0.0, 0.0, 4.428], [4.166, 6.26, 5.892], [4.19, 10.43, 5.931], [4.176, 2.095, 5.926], [-0.006, 6.256, 5.924], [0.01, 10.424, 5.877], [-0.008, 2.103, 5.892], [6.281, 2.129, 7.395], [6.227, 6.287, 7.387], [6.311, 10.449, 7.386], [2.061, 2.104, 7.381], [2.103, 6.252, 7.392], [2.066, 10.365, 7.379], [1.983, 12.492, 8.77], [6.372, 0.031, 8.842], [6.382, 8.361, 8.864], [2.15, 8.303, 8.916], [6.132, 4.212, 8.908], [2.039, 4.188, 8.912], [4.162, 12.482, 10.066], [4.319, 8.426, 10.371], [8.201, 4.306, 10.377], [0.034, 8.044, 10.496], [0.044, 0.031, 10.517], [4.128, 3.946, 10.556], [2.045, 5.889, 11.696], [3.34, 1.687, 11.725], [0.489, 10.273, 11.749], [4.54, 10.687, 11.794], [7.446, 2.227, 11.814], [5.701, 6.506, 11.924], [7.99, 6.54, 12.909], [5.382, 2.227, 12.991], [3.636, 7.781, 13.006], [0.626, 3.642, 13.03], [1.495, 0.909, 13.052], [2.529, 10.552, 13.085], [7.094, 9.264, 13.095], [6.231, 11.942, 13.086], [4.344, 5.018, 13.088], [3.419, 1.514, 13.772], [0.603, 9.899, 13.817], [1.599, 7.138, 13.82], [6.23, 5.703, 13.853], [4.375, 11.236, 13.864], [7.183, 2.884, 13.865], [2.454, 4.32, 13.898], [8.036, 0.129, 13.974], [5.299, 8.471, 14.014], [0.095, 8.133, 14.213], [2.873, 12.292, 14.235], [5.704, 3.917, 14.24], [0.991, 5.389, 14.246], [1.936, 2.568, 14.27], [6.591, 1.137, 14.324], [3.828, 9.49, 14.333], [7.496, 10.909, 14.342], [4.755, 6.698, 14.376], [1.92, 8.757, 15.213], [4.682, 0.421, 15.236], [3.77, 3.188, 15.233], [7.494, 4.579, 15.24], [2.842, 5.992, 15.252], [0.987, 11.548, 15.268], [6.589, 7.347, 15.288], [0.07, 1.798, 15.305], [5.637, 10.158, 15.317], [0.121, 8.127, 16.16], [5.666, 3.954, 16.153], [2.879, 12.314, 16.16], [1.019, 5.363, 16.156], [1.964, 2.567, 16.17], [6.579, 1.174, 16.191], [3.806, 9.522, 16.2], [7.534, 10.914, 16.21], [4.752, 6.734, 16.212], [7.129, 2.931, 16.644], [3.42, 1.528, 16.633], [8.058, 0.143, 16.669], [6.217, 5.683, 16.651], [2.494, 4.322, 16.631], [5.286, 8.486, 16.669], [1.57, 7.1, 16.637], [4.337, 11.286, 16.646], [0.651, 9.869, 16.642], [5.305, 2.307, 17.56], [1.603, 0.909, 17.572], [6.234, 12.04, 17.576], [4.385, 5.077, 17.566], [0.676, 3.697, 17.557], [3.458, 7.87, 17.572], [8.104, 6.473, 17.571], [2.528, 10.658, 17.575], [7.181, 9.245, 17.577], [7.13, 2.924, 18.486], [3.422, 1.533, 18.485], [8.057, 0.14, 18.5], [6.21, 5.7, 18.488], [2.495, 4.313, 18.482], [5.282, 8.484, 18.501], [1.573, 7.092, 18.487], [4.347, 11.275, 18.495], [0.647, 9.874, 18.491], [5.649, 3.953, 18.957], [1.937, 2.564, 18.955], [6.573, 1.178, 18.958], [4.726, 6.732, 18.959], [1.016, 5.343, 18.955], [3.798, 9.523, 18.958], [0.093, 8.122, 18.96], [2.865, 12.308, 18.959], [7.509, 10.907, 18.96], [7.476, 4.572, 19.879], [3.759, 3.182, 19.88], [0.048, 1.794, 19.88], [6.55, 7.355, 19.882], [2.838, 5.96, 19.879], [5.621, 10.142, 19.881], [1.914, 8.744, 19.881], [4.687, 0.404, 19.882], [0.979, 11.532, 19.884], [5.65, 3.956, 20.802], [1.935, 2.565, 20.804], [6.574, 1.176, 20.805], [4.726, 6.734, 20.803], [1.016, 5.341, 20.805], [3.8, 9.518, 20.804], [0.093, 8.123, 20.806], [2.865, 12.308, 20.806], [7.509, 10.909, 20.808], [7.127, 2.926, 21.27], [3.414, 1.536, 21.272], [8.056, 0.142, 21.269], [6.21, 5.704, 21.273], [2.495, 4.312, 21.276], [5.281, 8.485, 21.266], [1.574, 7.092, 21.273], [4.349, 11.273, 21.263], [0.642, 9.874, 21.269], [5.303, 2.311, 22.196], [1.594, 0.914, 22.198], [6.239, 12.042, 22.19], [4.384, 5.089, 22.191], [0.673, 3.691, 22.202], [3.461, 7.865, 22.193], [8.104, 6.47, 22.195], [2.532, 10.65, 22.186], [7.177, 9.249, 22.193], [7.121, 2.939, 23.11], [3.411, 1.542, 23.118], [8.05, 0.148, 23.114], [6.204, 5.709, 23.112], [2.503, 4.308, 23.122], [5.283, 8.485, 23.105], [1.576, 7.095, 23.12], [4.35, 11.275, 23.102], [0.648, 9.876, 23.114]]}, "structure_relaxed_in_r2scan": {"lattice_angstrom": [[8.349, 0.0, 0.0], [0.0, 12.523, 0.0], [-2.286, 1.967, 40.038]], "species": ["B", "B", "B", "B", "B", "B", "B", "B", "B", "Ru", "Ru", "Ru", "Ru", "Ru", "Ru", "Ru", "Ru", "Ru", "B", "B", "B", "B", "B", "B", "B", "B", "B", "B", "B", "B", "B", "B", "B", "B", "B", "B", "Ru", "Ru", "Ru", "Ru", "Ru", "Ru", "Ru", "Ru", "Ru", "P", "In", "P", "P", "P", "P", "P", "In", "In", "In", "In", "In", "In", "P", "P", "P", "P", "P", "P", "In", "In", "In", "In", "In", "In", "P", "P", "P", "P", "P", "P", "In", "In", "In", "In", "In", "In", "P", "P", "P", "P", "P", "P", "In", "In", "In", "In", "In", "In", "P", "P", "P", "P", "P", "P", "In", "In", "In", "In", "In", "In", "P", "P", "P", "P", "P", "P", "In", "In", "In", "In", "In", "In", "P", "P", "P", "P", "P", "P", "In", "In", "In", "In", "In", "In", "P", "P", "P", "P", "P", "P", "In", "In", "In", "In", "In", "In", "In", "P", "P", "P", "P", "P", "Ru", "Ru", "Ru", "Ru", "Ru", "Ru", "Ru", "Ru", "Ru", "B", "B", "B", "B", "B", "B", "B", "B", "B", "B", "B", "B", "B", "B", "B", "B", "B", "B", "Ru", "Ru", "Ru", "Ru", "Ru", "Ru", "Ru", "Ru", "Ru", "B", "B", "B", "B", "B", "B", "B", "B", "B", "B", "B", "B", "B", "B", "B", "B", "B", "B", "Ru", "Ru", "Ru", "Ru", "Ru", "Ru", "Ru", "Ru", "Ru", "B", "B", "B", "B", "B", "B", "B", "B", "B", "B", "B", "B", "B", "B", "B", "B", "B", "B", "Ru", "Ru", "Ru", "Ru", "Ru", "Ru", "Ru", "Ru", "Ru", "B", "B", "B", "B", "B", "B", "B", "B", "B", "B", "B", "B", "B", "B", "B", "B", "B", "B", "Ru", "Ru", "Ru", "Ru", "Ru", "Ru", "Ru", "Ru", "Ru", "B", "B", "B", "B", "B", "B", "B", "B", "B"], "cartesian_positions_angstrom": [[5.169, 10.343, -16.463], [0.528, 11.744, -16.457], [6.109, 7.55, -16.465], [3.318, 3.384, -16.461], [1.465, 8.94, -16.451], [7.031, 4.774, -16.458], [7.951, 1.99, -16.447], [2.398, 6.158, -16.452], [4.244, 0.602, -16.43], [3.285, 9.589, -15.574], [7.945, 8.189, -15.584], [6.978, 11.006, -15.566], [2.353, 12.41, -15.55], [0.514, 5.405, -15.548], [5.142, 4.019, -15.542], [1.419, 2.642, -15.534], [4.229, 6.805, -15.559], [6.073, 1.229, -15.511], [3.302, 3.359, -14.594], [0.546, 11.727, -14.569], [7.031, 4.784, -14.576], [7.964, 1.961, -14.557], [5.174, 10.328, -14.565], [6.132, 7.525, -14.568], [2.413, 6.16, -14.548], [4.258, 0.603, -14.498], [1.512, 8.919, -14.515], [2.0, 10.688, -14.197], [6.63, 9.282, -14.21], [7.624, 6.523, -14.151], [1.065, 0.941, -14.085], [2.954, 7.88, -14.132], [0.136, 3.738, -14.132], [5.712, 12.081, -14.115], [4.764, 2.344, -14.126], [3.874, 5.117, -14.11], [0.074, 9.995, -13.423], [3.816, 11.352, -13.375], [1.986, 4.466, -13.363], [6.629, 3.086, -13.342], [2.911, 1.683, -13.343], [4.735, 8.638, -13.354], [1.072, 7.245, -13.32], [5.724, 5.835, -13.329], [7.568, 0.18, -13.246], [0.14, 3.872, -11.972], [7.127, 8.02, -11.89], [4.573, 2.701, -11.995], [3.957, 4.852, -11.977], [7.835, 1.79, -11.578], [4.23, 10.035, -11.564], [-0.321, 11.144, -11.485], [1.879, 6.273, -10.824], [2.079, 1.824, -10.691], [6.554, 5.386, -10.813], [1.955, 10.48, -10.365], [6.12, 10.483, -9.922], [5.95, 1.96, -9.9], [1.994, 4.129, -9.151], [2.084, 8.257, -9.039], [6.388, 8.104, -9.039], [2.088, 0.012, -8.82], [6.199, 4.15, -8.683], [6.116, 12.483, -8.457], [3.988, 12.518, -7.131], [3.937, 4.253, -7.47], [4.205, 8.278, -7.572], [0.046, 12.509, -7.297], [0.098, 4.144, -7.433], [0.05, 8.271, -7.46], [4.143, 2.192, -5.887], [4.155, 6.287, -5.937], [4.161, 10.311, -5.906], [0.009, 2.1, -5.888], [0.014, 6.224, -5.919], [0.009, 10.36, -5.919], [6.262, 10.436, -4.428], [6.262, 2.087, -4.428], [6.262, 6.262, -4.428], [2.087, 10.436, -4.428], [2.087, 2.087, -4.428], [2.087, 6.262, -4.428], [6.262, 0.0, -2.952], [6.262, 4.174, -2.952], [6.262, 8.349, -2.952], [2.087, 0.0, -2.952], [2.087, 4.174, -2.952], [2.087, 8.349, -2.952], [0.0, 8.349, -1.476], [0.0, 12.524, -1.476], [0.0, 4.174, -1.476], [4.174, 8.349, -1.476], [4.174, 12.524, -1.476], [4.174, 4.174, -1.476], [0.0, 10.436, 0.0], [0.0, 2.087, 0.0], [0.0, 6.262, 0.0], [4.174, 10.436, 0.0], [4.174, 2.087, 0.0], [4.174, 6.262, 0.0], [2.087, 6.262, 1.476], [2.087, 10.436, 1.476], [2.087, 2.087, 1.476], [6.262, 6.262, 1.476], [6.262, 10.436, 1.476], [6.262, 2.087, 1.476], [2.087, 8.349, 2.952], [2.087, 0.0, 2.952], [2.087, 4.174, 2.952], [6.262, 8.349, 2.952], [6.262, 0.0, 2.952], [6.262, 4.174, 2.952], [4.174, 4.174, 4.428], [4.174, 8.349, 4.428], [4.174, 12.524, 4.428], [0.0, 4.174, 4.428], [0.0, 8.349, 4.428], [0.0, 0.0, 4.428], [4.152, 6.26, 5.896], [4.184, 10.431, 5.938], [4.189, 2.091, 5.931], [-0.016, 6.256, 5.934], [-0.01, 10.424, 5.87], [-0.002, 2.102, 5.887], [6.299, 2.118, 7.404], [6.212, 6.296, 7.393], [6.307, 10.446, 7.4], [2.067, 2.111, 7.371], [2.094, 6.232, 7.41], [2.045, 10.346, 7.361], [1.941, 12.484, 8.746], [6.389, 0.026, 8.873], [6.32, 8.362, 8.896], [2.089, 8.303, 8.921], [6.142, 4.21, 8.905], [2.054, 4.159, 8.944], [4.125, 12.457, 9.996], [4.24, 8.415, 10.399], [8.195, 4.369, 10.41], [-0.022, 8.035, 10.519], [0.068, 0.031, 10.55], [4.182, 3.93, 10.577], [2.073, 5.874, 11.689], [3.393, 1.656, 11.701], [0.526, 10.258, 11.726], [4.526, 10.719, 11.77], [7.461, 2.245, 11.808], [5.724, 6.446, 11.867], [7.978, 6.503, 12.912], [5.362, 2.254, 13.035], [3.578, 7.777, 13.019], [0.608, 3.64, 13.07], [1.506, 0.926, 13.04], [2.518, 10.586, 13.105], [7.1, 9.236, 13.094], [6.202, 11.94, 13.089], [4.343, 4.997, 13.115], [3.428, 1.512, 13.775], [0.614, 9.894, 13.816], [1.613, 7.144, 13.804], [6.239, 5.685, 13.843], [4.371, 11.262, 13.872], [7.179, 2.904, 13.886], [2.46, 4.329, 13.897], [8.034, 0.142, 13.936], [5.289, 8.481, 13.975], [0.106, 8.127, 14.219], [2.869, 12.306, 14.244], [5.706, 3.932, 14.266], [1.024, 5.403, 14.241], [1.951, 2.569, 14.269], [6.598, 1.146, 14.305], [3.823, 9.508, 14.308], [7.504, 10.91, 14.314], [4.758, 6.694, 14.344], [1.921, 8.759, 15.231], [4.688, 0.428, 15.25], [3.786, 3.196, 15.239], [7.493, 4.608, 15.268], [2.849, 6.018, 15.284], [0.991, 11.567, 15.263], [6.591, 7.348, 15.274], [0.076, 1.822, 15.312], [5.637, 10.177, 15.313], [0.114, 8.132, 16.155], [5.666, 3.952, 16.16], [2.877, 12.316, 16.162], [1.025, 5.365, 16.16], [1.97, 2.568, 16.172], [6.583, 1.172, 16.189], [3.805, 9.522, 16.191], [7.533, 10.916, 16.197], [4.756, 6.738, 16.198], [7.137, 2.94, 16.632], [3.425, 1.529, 16.627], [8.064, 0.152, 16.645], [6.219, 5.692, 16.64], [2.499, 4.324, 16.615], [5.297, 8.491, 16.639], [1.572, 7.108, 16.63], [4.342, 11.284, 16.632], [0.654, 9.877, 16.622], [5.315, 2.298, 17.566], [1.61, 0.892, 17.581], [6.243, 12.031, 17.577], [4.397, 5.056, 17.569], [0.684, 3.682, 17.564], [3.465, 7.862, 17.573], [8.107, 6.467, 17.569], [2.534, 10.644, 17.582], [7.186, 9.24, 17.582], [7.138, 2.925, 18.491], [3.429, 1.537, 18.496], [8.062, 0.144, 18.503], [6.215, 5.703, 18.496], [2.502, 4.316, 18.489], [5.286, 8.489, 18.494], [1.576, 7.099, 18.492], [4.356, 11.28, 18.498], [0.652, 9.883, 18.492], [5.66, 3.952, 18.949], [1.95, 2.564, 18.947], [6.583, 1.176, 18.948], [4.733, 6.733, 18.942], [1.029, 5.345, 18.945], [3.808, 9.521, 18.946], [0.099, 8.125, 18.945], [2.877, 12.306, 18.953], [7.517, 10.91, 18.951], [7.486, 4.586, 19.879], [3.77, 3.202, 19.885], [0.059, 1.814, 19.879], [6.562, 7.368, 19.876], [2.848, 5.979, 19.882], [5.632, 10.158, 19.874], [1.922, 8.762, 19.872], [4.698, 0.419, 19.886], [0.988, 11.554, 19.883], [5.66, 3.955, 20.81], [1.942, 2.567, 20.815], [6.586, 1.177, 20.815], [4.737, 6.732, 20.806], [1.026, 5.342, 20.81], [3.809, 9.518, 20.81], [0.103, 8.124, 20.809], [2.875, 12.305, 20.82], [7.517, 10.908, 20.818], [7.139, 2.929, 21.266], [3.42, 1.541, 21.269], [8.064, 0.148, 21.266], [6.217, 5.708, 21.266], [2.502, 4.316, 21.275], [5.288, 8.488, 21.256], [1.581, 7.098, 21.263], [4.356, 11.272, 21.261], [0.649, 9.877, 21.262], [5.315, 2.301, 22.183], [1.603, 0.907, 22.194], [6.248, 12.029, 22.187], [4.396, 5.073, 22.183], [0.682, 3.684, 22.194], [3.471, 7.852, 22.18], [8.107, 6.462, 22.177], [2.542, 10.632, 22.183], [7.184, 9.232, 22.191], [7.131, 2.942, 23.125], [3.42, 1.544, 23.128], [8.059, 0.146, 23.129], [6.214, 5.708, 23.125], [2.508, 4.311, 23.141], [5.29, 8.482, 23.111], [1.577, 7.094, 23.121], [4.357, 11.277, 23.122], [0.653, 9.88, 23.122]]}}], "notes_on_the_results": {"notes": ["in cells 1, 2 and 3 the two interfaces together are rich in the semiconductor's anions, as the search could choose among a face's endings and add atoms; a real contact with fewer to draw on could have another barrier", "at electron barriers under 0.09 eV the Fermi level is inside r²SCAN's own conduction band, whose electrons may hold the barrier up", "the search could add or remove atoms at the chemical potentials given, as if from a reservoir, and the interface energy includes what that gained; had the two crystals been their only source, with pure elements left over, the same cells would give 1.86 J/m², or less if those elements reacted in turn"]}, "run_times": ["structure search with the learned potential PET-MAD, 6 runs (131 to 274 atoms): 506 to 1,181 s each on 16 vCPUs (AMD EPYC, Intel Xeon).", "r²SCAN relaxation in our DFT code, 3 runs (131 to 177 atoms): 92 to 201 s each on 16 vCPUs (AMD EPYC).", "r²SCAN single point in our DFT code (177 atoms): 1,152 s on 16 vCPUs (AMD EPYC).", "r²SCAN single point in our DFT code, 2 runs (131 to 168 atoms): 136 to 201 s each on 16 vCPUs (AMD EPYC).", "r²SCAN relaxation in our DFT code (274 atoms): 361 s on 60 vCPUs (AMD EPYC).", "r²SCAN single point in our DFT code (274 atoms): 157 s on 60 vCPUs (AMD EPYC)."]}